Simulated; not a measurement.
{"formula": "RbNb(AsO4)2", "space_group": "C2/m", "property": "effective masses", "method": {"name": "r²SCAN without spin–orbit coupling or phonons, as the bare bands' conductivity masses, averaged over each edge's carriers at 300 K", "program": "The DFT code and BoltzTraP2 26.3.1", "known_error": "We have no test on bands as narrow as its holes', whose masses depend strongly on the functional, and whose real carriers often hop as small polarons, while in our tests the electrons' masses of 12 semiconductors were 8% off HSE06's."}, "notes": ["A carrier's mass is the harmonic mean over directions.", "The distance to the next band is the least at one k-point, among the states within 0.1 eV of the edge.", "Coordinates of k are in the reciprocal axes of the conventional cell.", "The remaining notes are on the crystal's structure and ground state.", "In a wide-gap oxide of Ti, V, Nb, Ta, Mo or W, the gap in r²SCAN is typically 0 to 15% below the measured edge of absorption, by our tests."], "values": {"electron_mass_mₑ": 1.2, "electron_masses_by_direction_mₑ": {"along b": 0.67, "along a": 1.0, "normal to the ab plane": 49}, "electron_density_of_states_mass_mₑ": 2.0, "effective_density_of_conduction_states_at_300_K_per_cm3": 7.1e+19, "conduction_bottom_at": "zone-boundary point k = (1, 0, −0.5)", "distance_to_the_next_conduction_band_eV": 0.55, "hole_mass_mₑ": 4.9, "hole_masses_by_direction_mₑ": {"at 19° from [10−1]": 3.0, "along b": 5.0, "at 18° from [101]": 13}, "hole_density_of_states_mass_mₑ": 6.4, "effective_density_of_valence_states_at_300_K_per_cm3": 4.1e+20, "valence_top_at": "zone-boundary point k = (1, 0, 0)", "distance_to_the_next_valence_band_eV": 0.03}, "structure": {"cell": {"a": 8.728, "b": 5.478, "c": 8.469, "beta": 94.24}, "sites": [["Rb", "2a", 0, 0, 0], ["Nb", "2c", 0, 0, 0.5], ["As", "4i", 0.3652, 0, 0.7042], ["O", "4i", 0.2198, 0, 0.5576], ["O", "4i", 0.3139, 0, 0.8847], ["O", "8j", 0.0252, 0.2525, 0.3362]], "relaxed_in": "r²SCAN", "starting_structure": "a calculated one, made by putting other elements into a structure from the Materials Project or the Crystallography Open Database and relaxing it with the learned potential PET-OMat"}, "ground_state": {"method": "r²SCAN", "program": "dft", "energy_above_hull_meV_per_atom": 0, "magnetic_order": "none"}, "run_times": {"this_property": ["r²SCAN single point with band energies (12 atoms, 50 k-points, bands at 78 k-points): 15 s on 4 vCPUs (Intel Xeon).", "r²SCAN single point with band energies, 4 runs (12 atoms, 50 k-points): from 9 s (bands at 283 k-points) to 15 s (bands at 320 k-points) on 16 vCPUs, summing to 50 s.", "BoltzTraP2, band interpolation and Boltzmann transport (12 atoms, 5 bands, 589 irreducible k-points): 7 s on 4 vCPUs (Intel Xeon).", "Together these used 15 vCPU-minutes."]}}